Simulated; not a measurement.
{"formula": "CoGa2", "space_group": "I4/mmm", "property": "relaxed structure and formation energy", "method": {"name": "r²SCAN", "program": "dft", "known_error": "On magnetic metals in our tests, it missed measured formation enthalpies by 0.08 eV per atom and volumes by 2% on average. Its competing phases and elements may have used any of our builds. Put on one zero, their energies agreed within 0.13 meV per atom in nine of ten, but about one magnetic run in fifty ended in another state."}, "notes": ["A learned potential took the relaxation's first steps, and DFT finished it. No distortion of lower symmetry was looked for, except any that an order of spins or orbitals brings, so the crystal may be unstable against one.", "The hull is built from a list of measured and predicted phases of these elements, in the same method. Most of those were relaxed by a learned potential and then loosely by DFT, which in a few left the potential's cell as it was.", "In our tests the cohesive energies of 22 transition metals missed by 0.4 eV per atom on average, and a compound carries its elements' errors in proportion.", "The states at the Fermi level are averaged over about 0.1 eV.", "A label such as Ga1 counts that element's sites, in the structure's order.", "The formation energy is relative to ferromagnetic fcc Co (lower in r²SCAN than its usual form) and α-Ga.", "r²SCAN puts the magnetic metals Cr, Fe and Co too low in energy beside many of their compounds, so one that has been made can seem unstable, most of all where that element is among its competing phases. In our tests, the formation energies of CoSb, Co₂P, Zr₂Co, HfCo₂, FeGe, FeSi and Cr₃Si lay about 0.1 to 0.2 eV per atom above measured ones, but those of Pt's alloys with Cr or Fe (CrPt₃, FePt, FePt₃ and Fe₃Pt) lay about as far below.", "r²SCAN can give a metal moments that are too large, or that the real one lacks, and can choose the wrong order."], "values": {"formation_energy_eV_per_atom": -0.137, "energy_above_hull_meV_per_atom": 67, "cohesive_energy_eV_per_atom": 3.61, "band_gap_eV": 0.0, "states_at_fermi_level_per_eV_per_atom": 0.39, "unenhanced_sommerfeld_coefficient_mJ_per_K2_per_mol_of_atoms": 0.92, "density_g_per_cm3": 7.44, "volume_Å3_per_atom": 14.76, "magnetic_order": "antiferromagnetic", "kind_of_order_is_decided_in_this_method": true, "net_moment_μB_per_formula_unit": 0.0, "dimensions_of_bonding": 3, "is_polar": false, "nearest_neighbours_Å": {"Co–Ga": 2.38}, "neighbours": {"Co": "8 Ga (4 at 2.38 and 4 at 2.49 Å) and 1 Co at 2.64 Å", "Ga1": "4 Co at 2.38 Å and 6 Ga (4 at 2.80 and 2 at 2.82 Å)", "Ga2": "4 Co at 2.49 Å and 6 Ga (4 at 2.80 and 2 at 2.82 Å)"}, "lowest_mixture_of_other_formulas": [{"formula": "CoGa3", "space_group": "P4_2/mnm", "share_of_atoms": 0.667, "formation_energy_eV_per_atom": -0.187, "structure_is_from": "the Materials Project"}, {"formula": "CoGa", "space_group": "Pm-3m", "share_of_atoms": 0.333, "formation_energy_eV_per_atom": -0.189, "structure_is_from": "the Materials Project"}], "energy_above_that_mixture_meV_per_atom": 51}, "structure": {"cell": {"a": 3.96, "c": 11.291}, "sites": [["Co", "4e", 0, 0, 0.1167], ["Ga", "4c", 0, 0.5, 0], ["Ga", "4d", 0, 0.5, 0.25]], "relaxed_in": "r²SCAN", "before_relaxation": {"source": "a calculated one from the Alexandria database", "space_group": "I4/mmm", "cell": {"a": 3.99, "c": 11.454}, "sites": [["Co", "4e", 0, 0, 0.117], ["Ga", "4c", 0, 0.5, 0], ["Ga", "4d", 0, 0.5, 0.25]]}}, "notes_on_the_results": {"notes": ["The crystal lies 67 meV per atom above another structure of this formula, one built by analogy with a form of CoZnGa, in space group P4/mmm. That structure has a formation energy of −0.204 eV per atom and 14.6 Å³ per atom, and is listed with 3 atoms in its primitive cell. On its own mesh of k-points, that structure's gap is zero in r²SCAN."]}, "run_times": {"relaxation_and_ground_state": ["The learned potential PET-OMat, first guess at the structure, which DFT may not use (6 atoms): 7 s on 4 vCPUs (AMD EPYC).", "r²SCAN single point, 13 runs: from 5 s (6 atoms, 400 k-points, light settings) to 16 s (12 atoms, 196 k-points, spin-polarised, light settings) on 4 vCPUs (AMD EPYC), summing to 2.2 min.", "r²SCAN single point, 3 runs (12 atoms, spin-polarised): from 14 s (288 k-points, light settings) to 16 s (600 k-points) on 16 vCPUs (AMD EPYC), summing to 46 s.", "r²SCAN relaxation, 2 runs (6 atoms): 10 s (400 k-points, 5 steps) and 13 s (512 k-points, 6 steps) on 4 vCPUs (AMD EPYC).", "r²SCAN relaxation, 4 runs: from 7 s (6 atoms, 972 k-points, 4 steps) to 28 s (12 atoms, 600 k-points, spin-polarised, 5 steps) on 16 vCPUs (AMD EPYC), summing to 61 s.", "r²SCAN single point with band energies (12 atoms, 600 k-points, bands at 207 k-points, spin-polarised): 30 s on 16 vCPUs (AMD EPYC).", "Together these used 47 vCPU-minutes."]}}